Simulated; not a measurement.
{"formula": "DyPd2Sn", "space_group": "Fm-3m", "property": "orbital make-up of the electronic states", "method": {"name": "r²SCAN, with Löwdin's projections of the states", "program": "our DFT code", "known_error": "In our tests on 61 crystals, our DFT code and VASP agreed within 0.05 eV on a centre and 1 point on a share nine times in ten, but another choice of orbitals often changes a share by 10 to 60% of itself, and typically moves a centre by 0.1 eV, or by 0.3 for an early metal's d and 0.7 for a metal's p."}, "notes": ["Our DFT code projects the states on free atoms' orbitals, made orthogonal by Löwdin's method, and our own script averages over energy, so counts and shares are approximate.", "A shell's centre is the mean energy of the middle 80% of its filled states, over all its element's atoms, and its marks are the means around their 10% and 90% points. Its count includes its share of the bonds, so a formally empty shell has one too.", "Energies are from the Fermi level, and states are counted down to −12 eV, or −17 for Dy 5d, Sn 5s and Sn 5p. A shell may have gaps between its marks, so its centre is a mean and needn't be a level. Weight in a distant band can pull a mark far out, and the centre too.", "Densities of states are of both spins, and are converged to about 5%, except beside narrow peaks and in dips. Those at the Fermi level are averaged over about 0.1 eV, so beside a steep edge they take in its tail.", "The rest of the states lies in shells that aren't named, such as most elements' outer s, or in no orbital, as between the atoms. Most metals' empty p shells aren't projected on, so their neighbours' counts and shares take in part of that weight.", "The d shell of Dy is wide enough to take in part of the neighbours' states, so its weight in the filled states and at the Fermi level can be too high.", "These states are calculated without spin–orbit coupling, which would split Sn 5p.", "The remaining notes are on the crystal's structure and ground state.", "A real form can lie above another if it is made at high pressure or temperature. DFT can also misrank two forms, as r²SCAN puts rutile above anatase, and hcp Co above bcc.", "Dy is calculated as trivalent, with its 4f electrons held in the core, so their moment and levels are left out. Its PAW file is pslibrary's, regenerated with an added f projector that was set by agreement with VASP.", "The ground state's values with spin–orbit coupling are our DFT code's without it, plus the changes that VASP finds in r²SCAN, since our DFT code can't add it with our PAW files that hold 4f electrons in the core."], "caution": "The crystal's structure or ground state is in some doubt; see the notes after the results.", "values": {"filled_shells": {"Dy 5d": {"electrons_per_atom": 2.1, "centre_eV": -2.95, "lower_mark_eV": -6.4, "upper_mark_eV": -0.4}, "Pd 4d": {"electrons_per_atom": 9.3, "centre_eV": -3.26, "lower_mark_eV": -4.5, "upper_mark_eV": -1.9}, "Sn 5s": {"electrons_per_atom": 1.3, "centre_eV": -7.91, "lower_mark_eV": -9.0, "upper_mark_eV": -2.4}, "Sn 5p": {"electrons_per_atom": 2.9, "centre_eV": -3.08, "lower_mark_eV": -5.2, "upper_mark_eV": -0.5}}, "states_at_the_fermi_level_per_eV_per_atom": 0.46, "mean_states_per_eV_per_atom_in_ranges_from_the_fermi_level": {"−1.5 to 0 eV": 0.55, "−0.3 to 0 eV": 0.47, "0 to 0.3 eV": 0.45, "0 to 1.5 eV": 0.3}, "shares_at_the_fermi_level_percent": {"Pd 4d": 31, "Sn 5p": 31, "Dy 5d": 29, "Sn 5s": 2, "the rest": 7}, "states_at_the_fermi_level_per_eV_per_atom_of_its_element": {"Dy 5d": 0.54, "Pd 4d": 0.29, "Sn 5s": 0.031, "Sn 5p": 0.57}}, "structure": {"cell": {"a": 6.735}, "sites": [["Dy", "4a", 0, 0, 0], ["Pd", "8c", 0.25, 0.25, 0.25], ["Sn", "4b", 0.5, 0.5, 0.5]], "relaxed_in": "r²SCAN", "starting_structure": "a measured one from the Crystallography Open Database"}, "ground_state": {"method": "r²SCAN", "program": "our DFT code", "energy_above_hull_meV_per_atom": 15, "magnetic_order_without_4f_moments": "none"}, "notes_on_the_results": {"notes": ["Within 1.5 eV of the Fermi level the density of states, per eV and atom and averaged over about 0.1 eV, is highest (1.02) at −1.10 eV. It stays above half of that from −1.23 to −0.48 eV. Within 1.5 eV of the Fermi level it is lowest (0.15) at −1.40 eV.", "The remaining notes are on the crystal's structure and ground state.", "The crystal lies 15 meV per atom above another structure of this formula, one from OQMD in space group P6_3/mmc."]}, "run_times": {"this_property": ["Our DFT code, r²SCAN single point with density of states (4 atoms, 9×9×9 k-mesh, 17×17×17 k-mesh for the density of states): 14 s on 4 vCPUs (AMD EPYC)."]}}